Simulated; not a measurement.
{"material": "Pnma YScO₃(001) on Pm-3m FeCo(110)", "what": "A dielectric film's permittivity, and the inverse capacitance of its ideal interface, calculated in r²SCAN+rVV10", "check_against_measurements": "The interface capacitance from this method failed its check against measurements, so it is only an ideal, abrupt interface's and shouldn't be taken for a real device's. On six measured capacitors it did worse than guessing, being about 60 m²/F too low for two of amorphous Al₂O₃, for which sapphire stood in, and from 7 too low to 9 too high for the others. The permittivities were far better than guessing, but also missed the bars that were set beforehand: the static one through a few crystals with soft modes, and the electronic one narrowly.", "cell": {"method": "Both lattices are from r²SCAN+rVV10 in VASP, and the electrode is strained to fit the film. This is the pair's smallest fit, whose faces needn't be those that would grow. The learned potential PET-MAD, with D3's dispersion, relaxed 32 placings and chose the endings and how the two lie. The potential has no spin, so it held the electrode rigid, with stand-ins for any Fe or Co. r²SCAN+rVV10 in our DFT code then relaxed the stack to 0.01 eV/Å, within any symmetry that it nearly had, and with the electrode's last 3 Å held where that potential left it. In DFT the electrode started as a ferromagnet. It wasn't searched for unstable modes, and nothing tests whether the two would react.", "film": {"bulk_lattice_lengths_A": [5.715, 7.888, 5.417], "atoms": 90, "thickness_between_outer_atoms_A": 23.1, "plane_at_the_interface_before_relaxing": "3 O"}, "electrode": {"bulk_lattice_lengths_A": [2.828, 2.828, 2.828], "atoms": 40, "thickness_between_outer_atoms_A": 8.2, "plane_at_the_interface_before_relaxing": "4 Fe and 4 Co", "strain_in_the_plane": "+1.0% and −1.4%"}, "shortest_distance_across": "1.89 Å, from the electrode's Fe to the film's O"}, "definitions": "The permittivity is along the film's normal. For a film of thickness t, 1/C per area is t/(ε ε₀) plus this one interface's inverse capacitance, and a capacitor's other interface adds its own. t counts from where the film would begin if all its atoms had the density of its middle, and each Å by which that plane is moved into the film adds 11.29/ε m²/F. A negative value only means that the film acts thinner than t. The added oxide thickness is the same quantity in Å of SiO₂. The electrode's imperfect screening is included. A small part of that, the Fermi level's rise within its bands, was worked out from its levels outside the program. Here t counts from 1.24 Å above the electrode's highest atom. Our DFT code's own output counts t from the input's dielectric_boundary, midway between the two sides, and lacks that small part, so it prints another value.", "with_relaxed_ions": {"method": "r²SCAN+rVV10, on 5×4 k-points with 0.15 eV of Gaussian smearing. A charged sheet over the film draws in 3×10¹² electrons per cm², and the values come from a straight line through the potential's change in the film. The ions relax in its field, at 0 K, with the film free along its normal and in shear but clamped in its plane. Constant forces cancel those that the first relaxation left.", "program": "Our DFT code (PAW, 500 eV)", "known_error": "The permittivity was a median of 4% from measurements at room temperature, on 39 crystals, but four of the five measured above 30 came out 18 to 110% too high. The inverse capacitance failed its check, and in trials on about 40 stacks a thicker film, a tighter relaxation or an electrode's finer k-mesh moved it by up to 0.8 m²/F, but for one that then fell into another structure.", "warnings": ["Some of these results are doubtful; see the notes after them."], "moment_of_the_cell_bohr_magnetons": 94.4, "errors_from_the_lines_bend_and_any_leak_alone": {"permittivity": 2.0, "inverse_capacitance_m2_per_F": 0.5}, "static_permittivity": 24.0, "inverse_interface_capacitance_m2_per_F": -0.5, "added_oxide_thickness_A": -0.2, "notes_on_the_results": {"warnings": ["The gate stack's results may be inaccurate because the permittivity varies by 8.6% near the middle of the film. Use a thicker film of one material."]}}, "with_frozen_ions": {"method": "r²SCAN+rVV10, on 5×4 k-points with 0.15 eV of Gaussian smearing. A charged sheet over the film draws in 3×10¹² electrons per cm², and the values come from a straight line through the potential's change in the film. The ions are frozen.", "program": "Our DFT code (PAW, 500 eV)", "known_error": "The permittivity was 5% too high on average, against 36 measured crystals. This inverse capacitance wasn't compared with measurements. A k-mesh twice as fine moved it by up to 0.3 m²/F on ten electrodes. VASP repeated it within 0.5 on five of the six stacks that had a value in both codes.", "moment_of_the_cell_bohr_magnetons": 94.4, "errors_from_the_lines_bend_and_any_leak_alone": {"permittivity": 0.005, "inverse_capacitance_m2_per_F": 0.03}, "electronic_permittivity": 4.44, "inverse_interface_capacitance_m2_per_F": -0.2, "added_oxide_thickness_A": -0.1}, "bulk_crystal": {"method": "The dielectric response of the film's bulk crystal in r²SCAN+rVV10, along the film's normal, at 0 K and in a fixed cell", "program": "our DFT code", "known_error": "Against measurements, the electronic value was 5% too high on average (41 crystals). The static one was a median of 5% off (43), but up to 60% too high where a mode is soft, and over three times too high in rutile.", "warnings": ["Some of these results are doubtful; see the notes after them."], "pressure_at_this_lattice_GPa": -0.9, "static_permittivity": 23.9, "electronic_permittivity": 4.44, "notes_on_the_results": {"warnings": ["The static dielectric tensor may be off by 0.1% because a polar mode is soft. Rerun with .accuracy('high') and without any SCF tolerance, then compare the two tensors."]}}, "structure": {"about": "As relaxed above. The first 90 atoms are the film's.", "cell_in_the_plane_A": [[5.715, 0.0], [0.0, 7.888]], "symbols": "O O O Y Sc Sc Y O O O O O O Y Sc Sc Y O O O O O O Y Sc Sc Y O O O O O O Y Sc Sc Y O O O O O O Y Sc Sc Y O O O O O O Y Sc Sc Y O O O O O O Y Sc Sc Y O O O O O O Y Sc Sc Y O O O O O O Y Sc Sc Y O O O Fe Co Fe Co Fe Co Fe Co Fe Co Fe Co Fe Co Fe Co Fe Co Fe Co Fe Co Fe Co Fe Co Fe Co Fe Co Fe Co Fe Co Fe Co Fe Co Fe Co", "positions_A": "2.05 3.76 39.16; 2.05 0.19 39.16; 0.30 5.92 38.89; 3.06 1.97 38.45; 0.19 7.85 38.37; 0.19 3.98 38.37; 2.57 5.92 38.42; 5.32 1.97 38.13; 4.04 4.49 37.33; 4.04 7.35 37.33; 1.05 4.37 36.61; 1.05 7.47 36.61; 2.51 1.97 36.38; 5.32 5.92 35.85; 2.87 7.87 35.69; 2.87 3.96 35.69; 0.37 1.97 35.57; 3.16 5.92 34.98; 4.58 3.38 34.65; 4.58 0.57 34.65; 1.73 3.39 34.02; 1.73 0.55 34.02; 0.30 5.92 33.69; 3.21 1.97 33.09; -0.02 -0.01 33.00; -0.02 3.95 33.00; 2.47 5.92 32.87; 5.38 1.97 32.29; 3.95 4.47 31.96; 3.95 7.36 31.96; 1.09 4.48 31.32; 1.09 7.35 31.32; 2.52 1.97 30.98; 5.33 5.92 30.39; 2.84 0.00 30.29; 2.84 3.94 30.29; 0.35 1.97 30.18; 3.16 5.92 29.59; 4.60 3.42 29.26; 4.60 0.53 29.26; 1.74 3.42 28.61; 1.74 0.53 28.61; 0.31 5.92 28.29; 3.21 1.97 27.69; -0.02 0.00 27.59; -0.02 3.94 27.59; 2.48 5.92 27.48; 5.38 1.97 26.89; 3.95 4.48 26.56; 3.95 7.36 26.56; 1.09 4.48 25.91; 1.09 7.36 25.91; 2.52 1.97 25.58; 5.33 5.92 25.00; 2.84 0.00 24.89; 2.84 3.95 24.89; 0.35 1.97 24.78; 3.16 5.92 24.19; 4.59 3.41 23.86; 4.59 0.53 23.86; 1.74 3.41 23.22; 1.74 0.53 23.22; 0.31 5.92 22.89; 3.22 1.97 22.31; -0.01 0.00 22.19; -0.01 3.95 22.19; 2.48 5.92 22.07; 5.38 1.97 21.50; 3.95 4.48 21.16; 3.95 7.36 21.16; 1.11 4.49 20.52; 1.11 7.35 20.52; 2.53 1.97 20.18; 5.34 5.92 19.58; 2.85 0.02 19.49; 2.85 3.92 19.49; 0.36 1.97 19.39; 3.17 5.92 18.82; 4.66 3.49 18.54; 4.66 0.46 18.54; 1.67 3.41 17.81; 1.67 0.53 17.81; 0.31 5.92 17.36; 3.07 1.97 16.71; 5.61 0.02 16.82; 5.61 3.92 16.82; 2.52 5.92 16.74; 5.30 1.97 16.17; 3.71 4.19 16.08; 3.71 7.64 16.08; 0.92 0.00 6.00; 2.35 5.92 6.00; 0.92 5.92 8.00; 2.35 0.00 8.00; 0.92 0.00 10.01; 2.35 5.92 9.99; 0.90 5.92 11.95; 2.37 0.01 11.97; 0.97 0.00 13.90; 2.28 5.92 13.80; 0.92 3.94 6.00; 2.35 1.97 6.00; 0.92 1.97 8.00; 2.35 3.94 8.00; 0.92 3.94 10.01; 2.35 1.97 10.01; 0.90 1.97 12.01; 2.37 3.94 11.97; 0.97 3.94 13.90; 2.34 1.97 13.86; 3.78 0.00 6.00; 5.21 5.92 6.00; 3.78 5.92 8.00; 5.21 0.00 8.00; 3.78 0.01 10.00; 5.20 5.92 9.99; 3.80 5.92 12.01; 5.19 0.01 12.01; 3.70 -0.06 14.20; 5.29 5.92 13.90; 3.78 3.94 6.00; 5.21 1.97 6.00; 3.78 1.97 8.00; 5.21 3.94 8.00; 3.78 3.94 10.00; 5.21 1.97 10.01; 3.82 1.97 12.07; 5.19 3.93 12.01; 3.70 4.01 14.20; 5.26 1.97 14.15"}, "run_times": ["structure search with the learned potential PET-MAD and D3 (130 atoms): 257 s on 16 vCPUs (AMD EPYC).", "r²SCAN+rVV10 relaxation of the stack in our DFT code, with no result: 356 s on 16 vCPUs (AMD EPYC).", "r²SCAN+rVV10 relaxation of the stack in our DFT code (130 atoms): 651 s on 32 vCPUs (AMD EPYC).", "r²SCAN+rVV10 gating of the stack with frozen ions in our DFT code (130 atoms): 1,121 s on 32 vCPUs (AMD EPYC).", "r²SCAN+rVV10 gating of the stack with relaxed ions in our DFT code (130 atoms): 8,304 s on 60 vCPUs (Intel Xeon).", "r²SCAN+rVV10 dielectric response of the bulk crystal in our DFT code (20 atoms): 73 s on 16 vCPUs (AMD EPYC)."]}